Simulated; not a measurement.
{"formula": "La8RuIn2", "space_group": "C2/m", "property": "relaxed structure and formation energy", "method": {"name": "r²SCAN", "program": "our DFT code", "known_error": "On alloys and other crystals with few anions or none in our tests, it missed measured formation enthalpies by 0.05 eV per atom and volumes by 1.5% on average. Its competing phases and elements may have used any of our builds. Put on one zero, their energies agreed within 0.13 meV per atom in nine of ten, but about one magnetic run in fifty ended in another state."}, "notes": ["The hull is built from a list of measured and predicted phases of these elements, in the same method. Most of those were relaxed by a learned potential and then loosely by DFT, which in a few left the potential's cell as it was.", "In our tests the cohesive energies of 22 transition metals missed by 0.4 eV per atom on average, and a compound carries its elements' errors in proportion.", "The states at the Fermi level are averaged over about 0.1 eV.", "A label such as La1 counts that element's sites, in the structure's order.", "The formation energy is relative to double hcp La, hcp Ru and tetragonal In.", "Our list of phases has no other structure of this formula, so none was compared."], "values": {"formation_energy_eV_per_atom": -0.359, "energy_above_hull_meV_per_atom": 32, "cohesive_energy_eV_per_atom": 4.23, "band_gap_eV": 0.0, "states_at_fermi_level_per_eV_per_atom": 0.89, "unenhanced_sommerfeld_coefficient_mJ_per_K2_per_mol_of_atoms": 2.09, "density_g_per_cm3": 6.87, "volume_Å3_per_atom": 31.68, "magnetic_order": "none", "dimensions_of_bonding": 3, "is_polar": false, "nearest_neighbours_Å": {"La–Ru": 2.69, "La–La": 3.11, "La–In": 3.41}, "neighbours": {"La1": "1 Ru at 2.69 Å, 7 La at 3.34 to 3.99 Å and 2 In at 3.52 Å", "La2": "1 Ru at 2.96 Å, 7 La at 3.27 to 3.84 Å and 3 In (2 at 3.44 and 1 at 3.50 Å)", "La3": "8 La at 3.27 to 4.06 Å and 4 In (1 at 3.41, 2 at 3.46 and 1 at 3.74 Å)", "La4": "8 La (3 at 3.11 to 3.34 and 5 at 3.77 to 4.06 Å), 2 Ru at 3.24 Å and 2 In at 3.56 and 3.73 Å", "Ru": "8 La (2 at 2.69, 2 at 2.96 and 4 at 3.24 Å)", "In": "11 La at 3.41 to 3.74 Å"}, "lowest_mixture_of_other_formulas": [{"formula": "La8RuIn3", "space_group": "P6_3mc", "share_of_atoms": 0.436, "formation_energy_eV_per_atom": -0.482, "structure_is_by_analogy": true}, {"formula": "La3In", "space_group": "P6_3/mmc", "share_of_atoms": 0.291, "formation_energy_eV_per_atom": -0.392, "structure_is_by_analogy": true}, {"formula": "La4Ru", "space_group": "I4_1/amd", "share_of_atoms": 0.273, "formation_energy_eV_per_atom": -0.244, "structure_is_from": "Alexandria"}], "energy_above_that_mixture_meV_per_atom": 32}, "structure": {"cell": {"a": 18.64, "b": 5.695, "c": 7.05, "beta": 111.33}, "sites": [["La", "4i", 0.0923, 0, 0.3954], ["La", "4i", 0.1441, 0, 0.9149], ["La", "4i", 0.2895, 0, 0.7593], ["La", "4i", 0.4981, 0, 0.2188], ["Ru", "2a", 0, 0, 0], ["In", "4i", 0.3232, 0, 0.3151]], "relaxed_in": "r²SCAN", "before_relaxation": {"source": "a calculated one from the Alexandria database", "space_group": "C2/m", "cell": {"a": 18.464, "b": 5.702, "c": 7.079, "beta": 110.98}, "sites": [["La", "4i", 0.0937, 0, 0.4005], ["La", "4i", 0.1439, 0, 0.9181], ["La", "4i", 0.2919, 0, 0.7567], ["La", "4i", 0.4969, 0, 0.2194], ["Ru", "2a", 0, 0, 0], ["In", "4i", 0.3226, 0, 0.312]]}}, "repeats": [{"of": "relaxation and ground state", "report": ["VASP relaxed La₈RuIn₂ again in r²SCAN, from our DFT code's structure but with its own starting spins, with VASP's own PAW files and energies of the elements. Our DFT code's values are in brackets.", "It has space group C2/m, with a = 18.642 Å (18.640 Å), b = 5.695 Å (5.695 Å), c = 7.044 Å (7.050 Å), β = 111.24° (111.33°), and no atom shifted by more than 0.013 Å within the cell.", "Formation energy: −0.359 eV per atom (−0.359).", "Volume: 31.68 Å³ per atom (31.68).", "Gap: 0.00 eV (0.00)."], "run_times": {"this_calculation": ["The learned potential PET-OMat, finite-difference Hessian to precondition DFT's relaxation (11 atoms): 11 s on 4 vCPUs (AMD EPYC)."]}}], "notes_on_the_results": {"notes": ["DFT reaches this structure both by itself and after a learned potential has taken the relaxation's first steps. No distortion of lower symmetry was looked for, except any that an order of spins or orbitals brings, so the crystal may be unstable against one.", "The La₃In in the mixture lies 6 meV per atom below a measured form, which is in space group Pm-3m (COD 1538828).", "No lower state came from starting with parallel or opposed spins."]}, "run_times": {"relaxation_and_ground_state": ["The learned potential PET-MAD, first guess at the structure, which DFT may not use (11 atoms): 16 s on 4 vCPUs (AMD EPYC).", "Our DFT code, r²SCAN single point, 4 runs (11 atoms): from 20 s (100 k-points, light settings) to 55 s (36 k-points, spin-polarised) on 4 vCPUs (AMD EPYC), summing to 2.2 min.", "Our DFT code, r²SCAN single point, 18 runs: from 13 s (11 atoms, 100 k-points, spin-polarised, light settings) to 39 s (22 atoms, 60 k-points, spin-polarised, light settings) on 16 vCPUs (AMD EPYC), summing to 5.5 min.", "Our DFT code, r²SCAN relaxation, 2 runs (11 atoms): 13 s (48 k-points, 5 steps) and 34 s (120 k-points, 10 steps) on 16 vCPUs (AMD EPYC).", "Our DFT code, r²SCAN single point with band energies (11 atoms, 144 k-points, bands at 164 k-points): 29 s on 16 vCPUs (AMD EPYC).", "Together these used 2.0 vCPU-hours."]}}